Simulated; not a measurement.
{"formula": "Cr4Rh5Ir4", "space_group": "I4/m", "property": "Bader charges", "method": {"name": "r²SCAN, with Bader's analysis of the density", "program": "our DFT code", "known_error": "In our tests on over 100 crystals, our DFT code's and VASP's mean charges of an element differed by 0.01 e in the median, and by about 0.3 e at most, in perchlorates, where our DFT code's match a calculation with all the electrons."}, "notes": ["Sites are numbered by element in the order of the structure's list, and are given only where an element's atoms differ by 0.05 e or more.", "A Bader charge is not an oxidation state: in a salt it's usually smaller, and in an alloy it also counts how the atoms share the space.", "Our own script averages the atoms' charges, and gives any maximum of the density on a bond between two like atoms of a non-metal or metalloid to those atoms.", "Electrons between the atoms, as in an electride, count as an atom's unless the density has a maximum there.", "The values leave out spin–orbit coupling.", "The remaining notes are on the crystal's structure and ground state.", "r²SCAN puts the magnetic metals Cr, Fe and Co too low in energy beside many of their compounds, so one that has been made can seem unstable, most of all where that element is among its competing phases.", "r²SCAN can give a metal moments that are too large, or that the real one lacks, and can choose the wrong order."], "values": {"mean_charges_e": {"Cr": 0.98, "Rh": -0.35, "Ir": -0.53}, "charges_of_unlike_sites_e": {"Rh1": -0.4, "Rh2": -0.34}, "mean_basin_volumes_Å3": {"Cr": 9.6, "Rh": 14.8, "Ir": 16.3}}, "structure": {"cell": {"a": 9.664, "c": 3.808}, "sites": [["Cr", "8h", 0.1513, 0.2263, 0], ["Rh", "2a", 0, 0, 0], ["Rh", "8h", 0.3083, 0.4597, 0], ["Ir", "8h", 0.0795, 0.616, 0]], "relaxed_in": "r²SCAN", "starting_structure": "a calculated one from the Alexandria database"}, "ground_state": {"method": "r²SCAN", "program": "our DFT code", "energy_above_hull_meV_per_atom": 43, "magnetic_order": "antiferromagnetic"}, "run_times": {"this_property": ["Our DFT code, r²SCAN single point with Bader charges (26 atoms, 252 k-points, spin-polarised): 91 s on 16 vCPUs (Intel Xeon)."]}}